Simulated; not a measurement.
{"formula": "Sc12Co6Sb", "space_group": "Im-3", "property": "relaxed structure and formation energy", "method": {"name": "r²SCAN", "program": "dft", "known_error": "On magnetic metals in our tests, it missed measured formation enthalpies by 0.08 eV per atom and volumes by 2% on average. Its competing phases and elements may have used any of our builds. Put on one zero, their energies agreed within 0.13 meV per atom in nine of ten, but about one magnetic run in fifty ended in another state."}, "notes": ["A learned potential took the relaxation's first steps, and DFT finished it. No distortion of lower symmetry was looked for, except any that an order of spins or orbitals brings, so the crystal may be unstable against one.", "The values with spin–orbit coupling rest on a further run, with no atom moved and the spins started along c. All the others leave it out.", "The hull is built from a list of measured and predicted phases of these elements, in the same method. Most of those were relaxed by a learned potential and then loosely by DFT, which in a few left the potential's cell as it was.", "In our tests the cohesive energies of 22 transition metals missed by 0.4 eV per atom on average, and a compound carries its elements' errors in proportion.", "The states at the Fermi level are averaged over about 0.1 eV.", "The formation energy is relative to hcp Sc (ferromagnetic in r²SCAN, unlike the real metal; the moments lower that metal by about 40 meV per Sc atom), ferromagnetic fcc Co (lower in r²SCAN than its usual form) and rhombohedral Sb.", "Our list of phases has no other structure of this formula, so none was compared.", "r²SCAN puts the magnetic metals Cr, Fe and Co too low in energy beside many of their compounds, so one that has been made can seem unstable, most of all where that element is among its competing phases. In our tests, the formation energies of CoSb, Co₂P, Zr₂Co, HfCo₂, FeGe, FeSi and Cr₃Si lay about 0.1 to 0.2 eV per atom above measured ones, but those of Pt's alloys with Cr or Fe (CrPt₃, FePt, FePt₃ and Fe₃Pt) lay about as far below."], "caution": "Some of these results are doubtful; see the notes after them.", "structure": {"cell": {"a": 8.984}, "sites": [["Sc", "24g", 0, 0.1996, 0.2981], ["Co", "12e", 0.1189, 0, 0.5], ["Sb", "2a", 0, 0, 0]], "relaxed_in": "r²SCAN", "before_relaxation": {"source": "a calculated one from the Alexandria database", "space_group": "Im-3", "cell": {"a": 9}, "sites": [["Sc", "24g", 0, 0.2004, 0.2983], ["Co", "12e", 0.12, 0, 0.5], ["Sb", "2a", 0, 0, 0]]}}, "values": {"formation_energy_eV_per_atom": -0.29, "energy_above_hull_meV_per_atom": 42, "cohesive_energy_eV_per_atom": 4.46, "band_gap_eV": 0.0, "states_at_fermi_level_per_eV_per_atom": 0.5, "unenhanced_sommerfeld_coefficient_mJ_per_K2_per_mol_of_atoms": 1.18, "density_g_per_cm3": 4.65, "volume_Å3_per_atom": 19.08, "magnetic_order": "ferrimagnetic", "kind_of_order_is_decided_in_this_method": false, "net_moment_μB_per_formula_unit": 0.97, "formation_energy_with_spin_orbit_eV_per_atom": -0.29, "band_gap_with_spin_orbit_eV": 0.0, "states_at_fermi_level_with_spin_orbit_per_eV_per_atom": 0.52, "dimensions_of_bonding": 3, "is_polar": false, "nearest_neighbours_Å": {"Co–Co": 2.14, "Sc–Co": 2.44, "Sc–Sb": 3.22}, "neighbours": {"Sc": "4 Co (1 at 2.44, 2 at 2.77 and 1 at 3.14 Å), 1 Sb at 3.22 Å and 10 Sc at 3.25 to 3.63 Å", "Co": "1 Co at 2.14 Å and 8 Sc (2 at 2.44, 4 at 2.77 and 2 at 3.14 Å)", "Sb": "12 Sc at 3.22 Å [icosahedron]"}, "lowest_mixture_of_other_formulas": [{"formula": "Sc12Co5Sb", "space_group": "Immm", "share_of_atoms": 0.758, "formation_energy_eV_per_atom": -0.318, "structure_is_from": "Alexandria"}, {"formula": "ScCo", "space_group": "Pm-3m", "share_of_atoms": 0.21, "formation_energy_eV_per_atom": -0.295, "structure_is_from": "the Materials Project"}, {"formula": "Sc2Sb", "space_group": "P4/nmm", "share_of_atoms": 0.032, "formation_energy_eV_per_atom": -0.899, "structure_is_from": "the Materials Project"}], "energy_above_that_mixture_meV_per_atom": 42}, "notes_on_the_results": {"notes": ["The relaxed crystal is itself among the listed phases, one from Alexandria.", "The magnetic order is undecided, since the lowest states are too close to rank with confidence. DFT often gives a metal weak moments that the real one lacks, so this one's may not be real."]}, "run_times": {"relaxation_and_ground_state": ["The learned potential PET-OMat, first guess at the structure, which DFT may not use (19 atoms): 7 s on 4 vCPUs (AMD EPYC).", "r²SCAN single point, 5 runs (19 atoms): from 11 s (5×5×5 k-mesh, light settings) to 32 s (256 k-points) on 4 vCPUs (AMD EPYC), summing to 1.9 min.", "r²SCAN single point, 8 runs (spin-polarised): from 21 s (38 atoms, 54 k-points, light settings) to 64 s (19 atoms, 5×5×5 k-mesh, light settings) on 16 vCPUs (AMD EPYC), summing to 4.3 min.", "r²SCAN relaxation, 6 runs: from 11 s (19 atoms, 5×5×5 k-mesh, 5 steps) to 85 s (19 atoms, 5×5×5 k-mesh, spin-polarised, 6 steps) on 16 vCPUs (AMD EPYC), summing to 5.1 min.", "r²SCAN single point, 2 runs (19 atoms, 5×5×5 k-mesh, spin-polarised, light settings): 3.0 to 3.2 min each on 16 vCPUs (AMD EPYC).", "r²SCAN single point with band energies (19 atoms, 256 k-points, bands at 59 k-points, spin-polarised): 46 s on 16 vCPUs (AMD EPYC).", "r²SCAN single point with density of states (19 atoms, 4×4×4 k-mesh, 8×8×8 k-mesh for the density of states, spin-polarised): 16 s on 16 vCPUs (AMD EPYC).", "r²SCAN+SOC single point with density of states (19 atoms, 4×4×4 k-mesh, 8×8×8 k-mesh for the density of states): 1.9 min on 16 vCPUs (AMD EPYC).", "Together these used 5.1 vCPU-hours."]}}